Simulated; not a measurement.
{"formula": "PtAu2Al6", "space_group": "Immm", "property": "orbital make-up of the electronic states", "method": {"name": "r²SCAN, with Löwdin's projections of the states", "program": "our DFT code", "known_error": "In our tests on 61 crystals, our DFT code and VASP agreed within 0.05 eV on a centre and 1 point on a share nine times in ten, but another choice of orbitals often changes a share by 10 to 60% of itself, and typically moves a centre by 0.1 eV, or by 0.3 for an early metal's d and 0.7 for a metal's p."}, "notes": ["Our DFT code projects the states on free atoms' orbitals, made orthogonal by Löwdin's method, and our own script averages over energy, so counts and shares are approximate.", "A shell's centre is the mean energy of the middle 80% of its filled states, over all its element's atoms, and its marks are the means around their 10% and 90% points. Its count includes its share of the bonds, so a formally empty shell has one too.", "Energies are from the Fermi level, and states are counted down to −12 eV, or −17 for Al 3p. A shell may have gaps between its marks, so its centre is a mean and needn't be a level. Weight in a distant band can pull a mark far out, and the centre too.", "Densities of states are of both spins, and are converged to about 5%, except beside narrow peaks and in dips. Those at the Fermi level are averaged over about 0.1 eV, so beside a steep edge they take in its tail.", "The rest of the states lies in shells that aren't named, such as most elements' outer s, or in no orbital, as between the atoms. Most metals' empty p shells aren't projected on, so their neighbours' counts and shares take in part of that weight.", "These states are calculated without spin–orbit coupling, which would split Au 5d and Pt 5d."], "structure": {"cell": {"a": 4.23, "b": 5.969, "c": 12.698}, "sites": [["Pt", "2a", 0, 0, 0], ["Au", "4i", 0, 0, 0.3333], ["Al", "4h", 0, 0.2594, 0.5], ["Al", "8l", 0, 0.2454, 0.1631]], "relaxed_in": "r²SCAN", "starting_structure": "a calculated one from the Alexandria database"}, "values": {"filled_shells": {"Pt 5d": {"electrons_per_atom": 9.0, "centre_eV": -4.52, "lower_mark_eV": -5.9, "upper_mark_eV": -2.8}, "Au 5d": {"electrons_per_atom": 9.5, "centre_eV": -6.2, "lower_mark_eV": -7.1, "upper_mark_eV": -4.8}, "Al 3p": {"electrons_per_atom": 2.1, "centre_eV": -3.78, "lower_mark_eV": -8.0, "upper_mark_eV": -0.6}}, "states_at_the_fermi_level_per_eV_per_atom": 0.32, "mean_states_per_eV_per_atom_in_ranges_from_the_fermi_level": {"−1.5 to 0 eV": 0.37, "−0.3 to 0 eV": 0.35, "0 to 0.3 eV": 0.31, "0 to 1.5 eV": 0.23}, "shares_at_the_fermi_level_percent": {"Al 3p": 72, "Pt 5d": 5, "Au 5d": 4, "the rest": 19}, "states_at_the_fermi_level_per_eV_per_atom_of_its_element": {"Pt 5d": 0.15, "Au 5d": 0.059, "Al 3p": 0.35}}, "ground_state": {"method": "r²SCAN", "program": "our DFT code", "energy_above_hull_meV_per_atom": 0, "magnetic_order": "none"}, "notes_on_the_results": {"notes": ["Within 1.5 eV of the Fermi level the density of states, per eV and atom and averaged over about 0.1 eV, is highest (0.42) at −1.20 eV. Within 1.5 eV of the Fermi level it is lowest (0.12) at the upper end of that range."]}, "run_times": {"this_property": ["Our DFT code, r²SCAN single point with density of states (9 atoms, 9×9×9 k-mesh, 16×16×16 k-mesh for the density of states): 25 s on 16 vCPUs (AMD EPYC)."]}}